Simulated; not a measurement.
{"formula": "WB", "space_group": "Cmcm", "property": "relaxed structure and formation energy", "method": {"name": "r²SCAN", "program": "our DFT code", "known_error": "On alloys and other crystals with few anions or none in our tests, it missed measured formation enthalpies by 0.05 eV per atom and volumes by 1.5% on average."}, "notes": ["A learned potential took the relaxation's first steps, and DFT finished it. No distortion of lower symmetry was looked for, except any that an order of spins or orbitals brings, so the crystal may be unstable against one.", "The values with spin–orbit coupling rest on a further run, with no atom moved. All the others leave it out. In our tests on six compounds, our DFT code and VASP differed by 0.01 eV per atom on average in the coupling's effect on the formation energy.", "The hull is built from a list of measured and predicted phases of these elements, in the same method. Most of those were relaxed by a learned potential and then loosely by DFT, which in a few left the potential's cell as it was.", "In our tests the cohesive energies of 22 transition metals missed by 0.4 eV per atom on average, and a compound carries its elements' errors in proportion.", "The states at the Fermi level are averaged over about 0.1 eV.", "The formation energy is relative to bcc W and α-rhombohedral B.", "A real form can lie above another if it is made at high pressure or temperature. DFT can also misrank two forms, as r²SCAN puts rutile above anatase, and hcp Co above bcc."], "values": {"formation_energy_eV_per_atom": -0.364, "energy_above_hull_meV_per_atom": 15, "cohesive_energy_eV_per_atom": 7.44, "band_gap_eV": 0.0, "states_at_fermi_level_per_eV_per_atom": 0.38, "unenhanced_sommerfeld_coefficient_mJ_per_K2_per_mol_of_atoms": 0.9, "density_g_per_cm3": 15.62, "volume_Å3_per_atom": 10.35, "magnetic_order": "none", "formation_energy_with_spin_orbit_eV_per_atom": -0.341, "band_gap_with_spin_orbit_eV": 0.0, "states_at_fermi_level_with_spin_orbit_per_eV_per_atom": 0.39, "dimensions_of_bonding": 3, "is_polar": false, "nearest_neighbours_Å": {"B–B": 1.86, "W–B": 2.32}, "neighbours": {"W": "7 B (4 at 2.32, 2 at 2.35 and 1 at 2.49 Å) and 10 W at 2.84 to 3.16 Å", "B": "2 B at 1.86 Å (112° apart) and 7 W (4 at 2.32, 2 at 2.35 and 1 at 2.49 Å)"}, "lowest_mixture_of_other_formulas": [{"formula": "WB2", "space_group": "P6_3/mmc", "share_of_atoms": 0.5, "formation_energy_eV_per_atom": -0.367, "structure_is_from": "our own calculations"}, {"formula": "W2B", "space_group": "I4/mcm", "share_of_atoms": 0.5, "formation_energy_eV_per_atom": -0.266, "structure_is_from": "the Materials Project"}], "energy_above_that_mixture_meV_per_atom": -48}, "measured": ["The measured melting point is 2938 K, by the Pirani technique (Rudy and Windisch, Technical Report AFML-TR-65-2, 1965).", "The measured superconducting critical temperature is 2.8 K, by magnetic measurements (Kayhan et al., Solid State Sciences, 2012).", "Measured on WB (I41/amd): Sommerfeld coefficient 1.06 mJ/(K²·mol of atoms).", "Measured: band gap 0 eV (β, orthorhombic Bf CrB-type, metallic, no gap).", "Measured on WB (tetragonal, I41/amd): cohesive energy 7.73 eV per atom (atomization energy from thermochemical data at 298 K).", "Measured: density 16 g/cm³ (β).", "Measured on WB (tetragonal, I41/amd): formation enthalpy -71.1 kJ/mol (298 K).", "Measured on WB (α, tetragonal Bg α-MoB-type, I41/amd): formation enthalpy -63 kJ/mol (298 K).", "Measured on WB (I41/amd): formation enthalpy -17 kcal/mol (298 K).", "Measured on BW (I41/amd): volume 10.27 Å³/atom (diffraction)."], "structure": {"cell": {"a": 3.161, "b": 8.456, "c": 3.096}, "sites": [["W", "4c", 0, 0.1446, 0.25], ["B", "4c", 0, 0.4387, 0.25]], "relaxed_in": "r²SCAN", "before_relaxation": {"source": "a calculated one from the Materials Project", "space_group": "Cmcm", "cell": {"a": 3.162, "b": 8.482, "c": 3.095}, "sites": [["W", "4c", 0, 0.1446, 0.25], ["B", "4c", 0, 0.439, 0.25]]}}, "notes_on_the_results": {"notes": ["The crystal lies 15 meV per atom above another structure of this formula, a measured one (COD 9008954) in space group I4_1/amd. That structure has a formation energy of −0.379 eV per atom and 10.3 Å³ per atom, and is listed with 8 atoms in its primitive cell. On its own mesh of k-points, that structure's gap is zero in r²SCAN.", "The relaxed crystal is itself among the listed phases, one from the Materials Project, and the Materials Project or the COD lists a sample in its space group.", "No lower state came from starting with parallel spins."]}, "run_times": {"relaxation_and_ground_state": ["Our DFT code, r²SCAN single point, 4 runs (4 atoms): from 3 s (864 k-points, light settings) to 14 s (864 k-points, spin-polarised, light settings) on 4 vCPUs, summing to 32 s.", "Our DFT code, r²SCAN relaxation (4 atoms, 864 k-points, 7 steps): 21 s on 4 vCPUs (AMD EPYC).", "Our DFT code, r²SCAN relaxation (4 atoms, 4,992 k-points, 7 steps): 18 s on 16 vCPUs (AMD EPYC).", "Our DFT code, r²SCAN single point with band energies (4 atoms, 1,080 k-points, bands at 775 k-points): 10 s on 4 vCPUs (AMD EPYC).", "Our DFT code, r²SCAN single point with density of states (4 atoms, 4,000 k-points): 14 s on 4 vCPUs (AMD EPYC).", "Our DFT code, r²SCAN+SOC single point with density of states (4 atoms, 4,000 k-points): 22 s on 16 vCPUs (AMD EPYC).", "Together these used 16 vCPU-minutes."]}}